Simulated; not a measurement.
{"title": "On α-AlF₃(01-12) with one added AlF₃ unit, one Al atom takes 2 CH₃ in exchange for the surface's halide", "sort": "ligand exchange", "process": "A model of a step in thermal atomic layer etching. Materials and reagents are varied systematically, so this pair needn't be a known or workable etch.", "surface": "α-AlF₃(01-12) with one added AlF₃ unit. The reacting atom is the added Al. It starts with 5 F as neighbours, of which 1 F is terminal.", "notation": "Each energy is that of its equation's right side less the left, so it's negative where energy is released. What isn't in square brackets is a gas.", "series": [{"series": "On fluorides and fluorinated surfaces, a metal atom takes 2 CH₃ in exchange for the surface's halide", "what_changes": "the surface", "here": "α-AlF₃(01-12) with one added AlF₃ unit"}, {"series": "On surfaces of AlF₃, a metal atom takes 2 CH₃ in exchange for the surface's halide", "what_changes": "the face or the site", "here": "α-AlF₃(01-12) with one added AlF₃ unit"}, {"series": "On α-AlF₃(01-12) with one added AlF₃ unit, one Al atom takes 2 of an anionic ligand in exchange for the surface's halide", "what_changes": "the ligand", "here": "CH₃"}, {"series": "On α-AlF₃(01-12) with one added AlF₃ unit, one Al atom takes one CH₃ after another", "what_changes": "their number", "here": 2}], "method": {"slab": "The slab was cut from the crystal, at r²SCAN+rVV10's lattice, as a stoichiometric and nonpolar one whose ending the learned potential PET-MAD chose. Both its sides were relaxed in r²SCAN+rVV10 before its lowest atoms were held. One formula unit was then put on top, in the lowest place that the potential found, as a model of a rough surface. For this record DFT relaxed all but the 56 held atoms of the slab's 196 (Al₄₉F₁₄₇), in a periodic cell of 13.87 by 13.87 Å at 88° (1.92 nm²) that is 32.5 Å high.", "dft": "Plane-wave PAW DFT in our DFT code, with a cutoff of 570 eV (around which the plane waves fade out), the Γ point alone, Gaussian smearing of 0.02 eV and a dipole correction. Each gas is one molecule in a box, at the same cutoff. Structures were converged on r²SCAN+rVV10's own forces, to 0.03 eV/Å unless a doubt says otherwise, by our optimiser, in which a learned potential only chooses the next point. Each energy is then a single point with a search for lower electronic states, magnetic ones included. The values in HSE06-D3(BJ), rev-vdW-DF2, RPBE and ωB97M-V are such single points on r²SCAN+rVV10's structures, and not those methods' own minima or saddles. RPBE has no dispersion term, so can put a state that dispersion binds, as it does a large adsorbed molecule, far too high.", "search": "Each changed surface was searched with the potential PET-MAD-S 1.6, learned from r²SCAN without spin, with D3(BJ) added, in 144 to 480 relaxations from random starts, short hot dynamics, ligands placed anew and hops of anions. Only forms in which every ligand is whole and bonded to the reacting atom, and no other metal atom has moved by over 1.6 Å, were counted. Those counts include a deeper search, from new starts and with more moves of anions, for the surface with 2 CH₃ on its Al atom and 2 F fewer and the surface without its Al atom and 3 F. The vacancy was also searched without the limit on moves, which gained 0.1 eV at most. Molecules' shapes and spins were searched with the learned potential OrbMol-v2. DFT relaxed the lowest one or few of each, and its own lowest is given. A lower form may exist.", "crystal": "The bulk crystal is AlF₃ in the space group R-3c, relaxed in r²SCAN+rVV10, with a 5×5×5 mesh of k-points."}, "known_errors": ["This sort missed our check against the temperatures at which chlorosilanes and TiCl₄ begin to etch fluoride powders, which tests only an order. Over 17 cases, the energy of an atom's whole removal from one flat face in r²SCAN+rVV10 put 28 of 38 like pairs (74%) in the measured order, where the mark was 75% and chance gives 50%. Those cases rest on seven slabs, and no other ligand or sort of surface was tested.", "A search with twice the effort and another seed led DFT to a form of one of the changed surfaces over 0.1 eV lower in 11 of 46 repeated cases (by up to 1.33 eV). Those repeats were made without any deeper search. On halides, slabs with 1.5 to 2.1 times the atoms changed 12 cases' energies by 0.076 eV on average (2.1% of their mean size), and by at most 0.22. VASP, on the same structures and where it found the same total moments, changed 26 cases' energies by 0.035 eV on average (1.3% of their mean size), and by at most 0.18. A finer k-mesh changed 24 cases' energies by 0.007 eV on average (0.2% of their mean size), and by at most 0.08.", "With two or more ligands on the atom, one search alone can miss a far lower form. ", "Molecules and crystals passed our check of the changes between like cases, against measured or tabulated enthalpies, which include the vibrations that these energies lack. r²SCAN+rVV10's mean errors, with their shares of the enthalpies' mean size, were 0.17 eV (5%) for 19 sublimations of halides, 0.10 eV (9%) for 13 gaseous dimers and adducts, 0.31 eV (33%) for 9 gas reactions that each exchange two to four F for Cl (half of it from InF₃ alone) and 0.33 eV (35%) for 4 reactions that form gaseous acetylacetonates. In the first two groups its values mostly lie above the enthalpies. On r²SCAN+rVV10's structures the four shares were 4, 8, 50 and 52% in HSE06-D3(BJ); 11, 10, 39 and 46% in rev-vdW-DF2; 43, 42, 41 and 53% in RPBE; 4, 5, 35 and 24% in ωB97M-V.", "Energies are electronic ones, extrapolated to no smearing, with no zero-point, thermal or entropy terms and no spin–orbit coupling. They hold for this slab and coverage, and the slab's size wasn't varied for this case.", "These are differences between minima. No barrier was calculated, nor any decomposition of the ligands, and each gas is the one written molecule, though some would condense or form larger ones."], "values": [{"quantity": "energy to take up the last ligand from its acid", "definition": "[the surface with 1 CH₃ on its Al atom and 1 F fewer] + CH₄ → [the surface with 2 CH₃ on its Al atom and 2 F fewer] + HF", "eV": {"r²SCAN+rVV10": 2.51, "HSE06-D3(BJ)": 2.25, "rev-vdW-DF2": 2.21, "RPBE": 2.0, "ωB97M-V": 2.37}, "agreement": "The 4 methods with dispersion agree on the sign, and span 0.30 eV, or 12% of r²SCAN+rVV10's value. RPBE, without dispersion, has the same sign as r²SCAN+rVV10."}, {"quantity": "energy for the atom to leave with its ligands", "definition": "[the surface with 2 CH₃ on its Al atom and 2 F fewer] → [the surface without its Al atom and 3 F] + AlF(CH₃)₂", "eV": {"r²SCAN+rVV10": 2.94, "HSE06-D3(BJ)": 2.77, "rev-vdW-DF2": 2.54, "RPBE": 1.65, "ωB97M-V": 2.84}, "agreement": "The 4 methods with dispersion agree on the sign, and span 0.40 eV, or 14% of r²SCAN+rVV10's value. RPBE, without dispersion, has the same sign as r²SCAN+rVV10."}, {"quantity": "energy for the atom to leave as its plain halide", "definition": "[the starting surface] → [the surface without its Al atom and 3 F] + AlF₃", "eV": {"r²SCAN+rVV10": 3.51, "HSE06-D3(BJ)": 3.19, "rev-vdW-DF2": 2.85, "RPBE": 1.82, "ωB97M-V": 3.32}, "agreement": "The 4 methods with dispersion agree on the sign, and span 0.66 eV, or 19% of r²SCAN+rVV10's value. RPBE, without dispersion, has the same sign as r²SCAN+rVV10."}, {"quantity": "energy of the whole removal from this site", "definition": "[the starting surface] + 2 CH₄ → [the surface without its Al atom and 3 F] + AlF(CH₃)₂ + 2 HF", "eV": {"r²SCAN+rVV10": 7.31, "HSE06-D3(BJ)": 6.73, "rev-vdW-DF2": 6.48, "RPBE": 5.36, "ωB97M-V": 6.99}, "agreement": "The 4 methods with dispersion agree on the sign, and span 0.83 eV, or 11% of r²SCAN+rVV10's value. RPBE, without dispersion, has the same sign as r²SCAN+rVV10."}, {"quantity": "energy of the whole removal from the bulk crystal", "definition": "[one Al atom's share of the bulk crystal] + 2 CH₄ → AlF(CH₃)₂ + 2 HF", "eV": {"r²SCAN+rVV10": 7.23, "HSE06-D3(BJ)": 6.67, "rev-vdW-DF2": 6.46, "RPBE": 5.36, "ωB97M-V": 6.92}, "agreement": "The 4 methods with dispersion agree on the sign, and span 0.77 eV, or 11% of r²SCAN+rVV10's value. RPBE, without dispersion, has the same sign as r²SCAN+rVV10."}, {"quantity": "dimerisation energy of the product", "definition": "2 AlF(CH₃)₂ → (AlF(CH₃)₂)₂", "eV": {"r²SCAN+rVV10": -2.06, "HSE06-D3(BJ)": -1.92, "rev-vdW-DF2": -1.77, "RPBE": -1.4, "ωB97M-V": -1.95}, "agreement": "The 4 methods with dispersion agree on the sign, and span 0.29 eV, or 14% of r²SCAN+rVV10's value. RPBE, without dispersion, has the same sign as r²SCAN+rVV10."}, {"quantity": "energy to take up the last ligand from another reagent", "definition": "[the surface with 1 CH₃ on its Al atom and 1 F fewer] + Al(CH₃)₃ → [the surface with 2 CH₃ on its Al atom and 2 F fewer] + AlF(CH₃)₂", "eV": {"r²SCAN+rVV10": 0.34, "HSE06-D3(BJ)": 0.21, "rev-vdW-DF2": 0.11, "RPBE": -0.06, "ωB97M-V": 0.26}, "agreement": "The 4 methods with dispersion agree on the sign, and span 0.23 eV, or 68% of r²SCAN+rVV10's value. RPBE, without dispersion, has the opposite sign to r²SCAN+rVV10."}, {"quantity": "energy of the whole removal from this site by that reagent", "definition": "[the starting surface] + 2 Al(CH₃)₃ → [the surface without its Al atom and 3 F] + 3 AlF(CH₃)₂", "eV": {"r²SCAN+rVV10": 2.97, "HSE06-D3(BJ)": 2.65, "rev-vdW-DF2": 2.28, "RPBE": 1.24, "ωB97M-V": 2.76}, "agreement": "The 4 methods with dispersion agree on the sign, and span 0.69 eV, or 23% of r²SCAN+rVV10's value. RPBE, without dispersion, has the same sign as r²SCAN+rVV10."}], "states": {"about": "All of these are r²SCAN+rVV10's, unless a key names another method. An atom's number is its place in the cell, and a bonded neighbour is any atom within about 1.3 times the sum of the covalent radii. A slab's gap and edges are those of the whole thin slab at its k-points, surface states and underside included, so they aren't the material's own. Where a molecule has no bound empty level, its LUMO is a state of its box. The dipole is the whole cell's, and is positive where its positive end is on top. Numbers differ from state to state. Positions are those of the reacting atom, its ligands and their bonded neighbours, or of the atoms around a vacancy, with the vacuum along +z.", "each": [{"state": "the starting surface", "formula": "Al₄₉F₁₄₇", "bonded_neighbours_Å": {"Al193": "F195 1.63, F181 1.83, F196 1.84, F194 1.84, F183 1.85"}, "bonds_that_tie_it_to_the_surface_Å": {"Al193": [1.83, 1.84, 1.84, 1.85]}, "bader_charges_e": {"Al193": 2.64}, "gap_eV": {"r²SCAN+rVV10": 6.67, "HSE06-D3(BJ)": 8.11}, "band_edges_from_the_vacuum_eV": {"r²SCAN+rVV10": {"highest_filled": -9.94, "lowest_empty": -3.27}, "HSE06-D3(BJ)": {"highest_filled": -11.13, "lowest_empty": -3.02}}, "dipole_e_Å": 0.18, "positions_Å": "F181 3.50 0.83 16.38; F183 1.04 3.36 16.57; Al193 2.30 2.06 16.99; F194 1.07 0.82 16.41; F195 2.34 2.02 18.61; F196 3.59 3.25 16.41"}, {"state": "the surface with 1 CH₃ on its Al atom and 1 F fewer", "formula": "Al₄₉CH₃F₁₄₆", "other_starts_relaxed_by_dft_lie_higher_by_eV": [0.45, 0.52], "bonded_neighbours_Å": {"Al193": "F181 1.86, F194 1.88, F195 1.88, F183 1.89, C196 1.91"}, "bonds_that_tie_it_to_the_surface_Å": {"Al193": [1.86, 1.88, 1.88, 1.89]}, "ligands'_bonds_to_metal_atoms_Å": ["CH₃: C196–Al193 1.91"], "rise_from_its_starting_place_Å": 0.08, "bader_charges_e": {"Al193": 2.55, "C196": -0.77, "sum over the ligands": -0.73}, "gap_eV": {"r²SCAN+rVV10": 5.39, "HSE06-D3(BJ)": 6.37}, "dipole_e_Å": 0.62}, {"state": "the surface with 2 CH₃ on its Al atom and 2 F fewer", "formula": "Al₄₉C₂H₆F₁₄₅", "other_starts_relaxed_by_dft_lie_higher_by_eV": [0.56], "bonded_neighbours_Å": {"Al192": "F193 1.81, F181 1.86, C195 1.93, C199 1.94"}, "bonds_that_tie_it_to_the_surface_Å": {"Al192": [1.81, 1.86]}, "ligands'_bonds_to_metal_atoms_Å": ["CH₃: C195–Al192 1.93", "CH₃: C199–Al192 1.94"], "rise_from_its_starting_place_Å": 0.71, "bader_charges_e": {"Al192": 2.46, "C195": -0.78, "C199": -0.77, "sum over the ligands": -1.51}, "gap_eV": {"r²SCAN+rVV10": 4.15, "HSE06-D3(BJ)": 5.04}, "band_edges_from_the_vacuum_eV": {"r²SCAN+rVV10": {"highest_filled": -7.19, "lowest_empty": -3.04}, "HSE06-D3(BJ)": {"highest_filled": -7.83, "lowest_empty": -2.79}}, "dipole_e_Å": 0.41, "positions_Å": "F181 3.51 0.73 16.48; Al192 2.22 0.20 17.70; F193 0.96 0.08 16.40; C195 1.80 1.76 18.75; H196 1.56 2.63 18.13; H197 0.93 1.59 19.38; H198 2.62 2.05 19.42; C199 2.76 -1.59 18.22; H200 2.18 -2.35 17.69; H201 3.82 -1.77 18.03; H202 2.60 -1.77 19.29"}, {"state": "CH₄", "formula": "CH₄", "bonded_neighbours_Å": {"H1": "C2 1.09"}, "bader_charges_e": {"H1": -0.01, "C2": 0.02}}, {"state": "HF", "formula": "HF", "bonded_neighbours_Å": {"H1": "F2 0.92"}, "bader_charges_e": {"H1": 0.72, "F2": -0.72}}, {"state": "the surface without its Al atom and 3 F", "formula": "Al₄₈F₁₄₄", "bonded_neighbours_Å": {"F180": "Al35 1.66", "F192": "Al45 1.66", "Al45": "F192 1.66, F173 1.84, F169 1.84, F182 1.85, F174 1.86, F168 1.90", "Al34": "F150 1.73, F173 1.76, F149 1.76, F148 1.76, F152 1.76", "Al47": "F146 1.73, F65 1.75, F169 1.76, F145 1.76, F175 1.76", "F182": "Al16 1.76, Al45 1.85", "Al16": "F101 1.73, F102 1.75, F100 1.76, F182 1.76, F103 1.76"}, "gap_eV": {"r²SCAN+rVV10": 6.76, "HSE06-D3(BJ)": 8.2}, "dipole_e_Å": 0.0, "positions_Å": "Al16 -2.95 3.88 14.53; Al34 3.98 3.88 14.53; Al45 0.55 3.86 14.92; Al47 0.38 0.41 14.53; F180 3.59 0.81 16.50; F182 -1.21 4.09 14.41; F192 0.24 4.27 16.49"}, {"state": "AlF(CH₃)₂", "formula": "AlC₂H₆F", "bonded_neighbours_Å": {"Al1": "F2 1.66, C3 1.94, C7 1.94"}, "bader_charges_e": {"Al1": 2.41, "F2": -0.89, "C3": -0.77, "C7": -0.77}, "homo_lumo_gap_eV": {"r²SCAN+rVV10": 6.17, "HSE06-D3(BJ)": 6.69}, "positions_Å": "Al1 7.69 8.37 7.83; F2 7.63 8.14 6.19; C3 7.20 6.86 8.94; H4 6.62 7.17 9.82; H5 6.61 6.12 8.40; H6 8.09 6.36 9.32; C7 8.29 10.10 8.44; H8 7.84 10.39 9.40; H9 9.38 10.09 8.60; H10 8.09 10.89 7.72"}, {"state": "AlF₃", "formula": "AlF₃", "bonded_neighbours_Å": {"Al1": "F4 1.63, F3 1.63, F2 1.63"}, "bader_charges_e": {"Al1": 2.6, "F4": -0.87}}, {"state": "(AlF(CH₃)₂)₂", "formula": "Al₂C₄H₁₂F₂", "bonded_neighbours_Å": {"Al1": "F2 1.83, F12 1.83, C7 1.94, C3 1.94", "Al11": "F12 1.83, F2 1.83, C17 1.94, C13 1.94"}, "bader_charges_e": {"Al1": 2.46, "Al11": 2.46, "F12": -0.92, "C17": -0.75}}, {"state": "Al(CH₃)₃", "formula": "AlC₃H₉", "bonded_neighbours_Å": {"Al1": "C2 1.95, C10 1.95, C6 1.95"}, "bader_charges_e": {"Al1": 2.35, "C10": -0.75}}]}, "run_times": ["r²SCAN+rVV10 relaxation in our DFT code, with the learned potential PET-MAD choosing the steps, 8 runs (192 to 202 atoms): 95 to 221 s each on 16 vCPUs (AMD EPYC).", "r²SCAN+rVV10 single point in our DFT code, with a search for lower electronic states, 8 runs (192 to 202 atoms): 101 to 210 s each on 16 vCPUs (AMD EPYC, Intel Xeon).", "search for low forms with the learned potential PET-MAD and D3(BJ), 7 runs (192 to 202 atoms): 2,636 to 7,269 s each on 16 vCPUs (AMD EPYC, Intel Xeon).", "search for low forms with the learned potential PET-MAD and D3(BJ) (196 atoms): 4,768 s on 32 vCPUs (AMD EPYC).", "rev-vdW-DF2 single point in our DFT code, with a search for lower electronic states, 5 runs (192 to 202 atoms): 75 to 168 s each on 16 vCPUs (AMD EPYC).", "RPBE single point in our DFT code, with a search for lower electronic states, 5 runs (192 to 202 atoms): 63 to 93 s each on 16 vCPUs (AMD EPYC, Intel Xeon).", "HSE06-D3(BJ) single point in our DFT code, with a search for lower electronic states, 3 runs (196 to 202 atoms): 17 to 22 s each on one H200.", "ωB97M-V single point in our DFT code, with a search for lower electronic states, 3 runs (196 to 202 atoms): 52 to 60 s each on one H200.", "search for a molecule's low forms with the learned potential OrbMol-v2, 6 runs (2 to 19 atoms): 12 to 127 s each on 8 vCPUs (AMD EPYC).", "r²SCAN+rVV10 relaxation of a molecule in our DFT code, with the learned potential OrbMol-v2 choosing the steps, 6 runs (2 to 20 atoms): 12 to 58 s each on 16 vCPUs (AMD EPYC, Intel Xeon).", "r²SCAN+rVV10 single point of a molecule in our DFT code, with a search for lower electronic states, 5 runs (2 to 13 atoms): 29 to 50 s each on 8 vCPUs (AMD EPYC).", "rev-vdW-DF2 single point of a molecule in our DFT code, with a search for lower electronic states, 6 runs (2 to 20 atoms): 18 to 57 s each on 8 vCPUs (AMD EPYC).", "RPBE single point of a molecule in our DFT code, with a search for lower electronic states, 6 runs (2 to 20 atoms): 9 to 34 s each on 8 vCPUs (AMD EPYC).", "HSE06-D3(BJ) single point of a molecule in our DFT code, with a search for lower electronic states, 5 runs (2 to 13 atoms): 19 to 41 s each on 8 vCPUs (AMD EPYC).", "ωB97M-V single point of a molecule in our DFT code, with a search for lower electronic states, 3 runs (2 to 5 atoms): 63 to 72 s each on 8 vCPUs (AMD EPYC).", "HSE06-D3(BJ) single point in our DFT code, with a search for lower electronic states, 2 runs (192 atoms): 418 to 428 s each on 16 vCPUs (AMD EPYC).", "ωB97M-V single point in our DFT code, with a search for lower electronic states, 2 runs (192 atoms): 1,727 to 2,219 s each on 16 vCPUs (AMD EPYC).", "a run of our DFT code that needed more memory, 3 runs (10 to 20 atoms): 31 to 67 s each on 8 vCPUs (AMD EPYC).", "ωB97M-V single point of a molecule in our DFT code, with a search for lower electronic states, 2 runs (10 to 13 atoms): 19 s each on one H200.", "r²SCAN+rVV10 single point of a molecule in our DFT code, with a search for lower electronic states (20 atoms): 70 s on 16 vCPUs (Intel Xeon).", "HSE06-D3(BJ) single point of a molecule in our DFT code, with a search for lower electronic states (20 atoms): 10 s on one H100.", "ωB97M-V single point of a molecule in our DFT code, with a search for lower electronic states (20 atoms): 19 s on one H100.", "r²SCAN+rVV10 single point of the bulk crystal in our DFT code, with a search for lower electronic states (8 atoms): 4 s on 16 vCPUs (AMD EPYC).", "rev-vdW-DF2 single point of the bulk crystal in our DFT code, with a search for lower electronic states (8 atoms): 4 s on 16 vCPUs (AMD EPYC).", "RPBE single point of the bulk crystal in our DFT code, with a search for lower electronic states (8 atoms): 3 s on 16 vCPUs (AMD EPYC).", "HSE06-D3(BJ) single point of the bulk crystal in our DFT code, with a search for lower electronic states (8 atoms): 42 s on 16 vCPUs (AMD EPYC).", "ωB97M-V single point of the bulk crystal in our DFT code, with a search for lower electronic states (8 atoms): 23 s on one H200."]}